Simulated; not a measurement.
{"formula": "LiCuPa2S5", "space_group": "Cmc2_1", "property": "electric field gradients and quadrupole couplings", "method": {"name": "r²SCAN", "program": "dft", "known_error": "In our tests on 74 crystals, none a known magnet or with a U, 83 quadrupole couplings lay typically 10% from the measured ones, but small ones can be far off, and in four salts with nearly degenerate d orbitals Fe's Mössbauer splittings were mostly 1.6 to 3 times too large."}, "notes": ["The gradients are for atoms at rest. Vzz is the tensor's principal value of largest size. A coupling is the size of eQVzz/h, for the isotope's tabulated quadrupole moment Q (Stone, IAEA, INDC(NDS)-0833, 2021). A site's number counts its element's sites in the structure's order.", "Spin–orbit coupling is left out, which can move the gradients at and beside Pa. In our tests it moved some heavy elements' by next to nothing, and Bi's in Bi₂Se₃ by over half.", "The gradients are those of the magnetic state, whose order, uneven filling of the orbitals or slight distortion can give a site a gradient or an asymmetry that the structure's symmetry forbids. Where it makes a site's atoms differ, the largest is given. An NQR line leaves out the hyperfine field of that order, which would split it.", "The remaining notes are on the crystal's structure and ground state.", "Few compounds of Pa have been made, so a missing competing phase is likelier than usual.", "A partly filled 5f shell has several states in r²SCAN, and a calculation can end in one that is up to 0.1 eV per atom above the lowest, with another gap and another ranking of the magnetic orders.", "r²SCAN puts the filled 5f levels of protactinium too high and the empty ones too low, so the real gap may be much wider than r²SCAN's.", "The ground state's band edges weren't searched for again with spin–orbit coupling, so its gap with that may be too wide. The ground state's two gaps alone don't show whether spin–orbit coupling has inverted the bands.", "r²SCAN can choose the wrong magnetic order, or give one to a crystal that really has none."], "caution": "Some of these results are doubtful; see the notes after them.", "structure": {"cell": {"a": 3.749, "b": 15.732, "c": 11.461}, "sites": [["Li", "4a", 0, 0.1739, 0], ["Cu", "4a", 0, 0.4492, 0.3954], ["Pa", "4a", 0, 0.1227, 0.3141], ["Pa", "4a", 0, 0.1252, 0.6647], ["S", "4a", 0, 0.0056, 0.9823], ["S", "4a", 0, 0.3051, 0.6567], ["S", "4a", 0, 0.3118, 0.3279], ["S", "4a", 0, 0.3329, 0.9892], ["S", "4a", 0, 0.4946, 0.7157]], "relaxed_in": "r²SCAN", "starting_structure": "a calculated one from the Alexandria database"}, "values": {"sites": {"Li": {"Vzz_1e21_V_per_m2": -0.032, "asymmetry": 0.89, "isotope": "7Li", "quadrupole_coupling_size_MHz": 0.031, "highest_NQR_line_MHz": 0.017}, "Cu": {"Vzz_1e21_V_per_m2": 2.68, "asymmetry": 0.61, "Vzz_axis": "at 45° to its shortest bond (to S)", "isotope": "63Cu", "quadrupole_coupling_size_MHz": 14.2, "highest_NQR_line_MHz": 7.54}, "Pa1": {"Vzz_1e21_V_per_m2": null}, "Pa2": {"Vzz_1e21_V_per_m2": null}, "S1": {"Vzz_1e21_V_per_m2": -2.92, "asymmetry": 0.65, "isotope": "33S", "quadrupole_coupling_size_MHz": 4.89, "highest_NQR_line_MHz": 2.61}, "S2": {"Vzz_1e21_V_per_m2": -1.7, "asymmetry": 0.74, "isotope": "33S", "quadrupole_coupling_size_MHz": 2.85, "highest_NQR_line_MHz": 1.55}, "S3": {"Vzz_1e21_V_per_m2": 3.49, "asymmetry": 0.17, "isotope": "33S", "quadrupole_coupling_size_MHz": 5.86, "highest_NQR_line_MHz": 2.95}, "S4": {"Vzz_1e21_V_per_m2": -4.83, "asymmetry": 0.08, "isotope": "33S", "quadrupole_coupling_size_MHz": 8.11, "highest_NQR_line_MHz": 4.06}, "S5": {"Vzz_1e21_V_per_m2": -1.88, "asymmetry": 0.69, "isotope": "33S", "quadrupole_coupling_size_MHz": 3.16, "highest_NQR_line_MHz": 1.7}}}, "ground_state": {"method": "r²SCAN", "program": "dft", "energy_above_hull_meV_per_atom": 31, "magnetic_order": "antiferromagnetic"}, "notes_on_the_results": {"notes": ["In 10²¹ V/m², Vzz comes out as +22.2 (asymmetry 0.53) at Pa1 and +21.2 (asymmetry 0.54) at Pa2. That isn't given as a value, since the f shell may be partly filled, and this calculation can't be relied on for which of its orbitals are filled.", "By Löwdin's projections, Cu's d orbitals hold 9.70 electrons, and dxy + dx²−y² − (dxz + dyz)/2 − dz² is 0.00, with z along the axis of Vzz. These counts move charge from anions to cations, so they compare only between sites with like neighbours, and to about 0.03 electron. A positive imbalance makes Vzz more positive, but uneven p orbitals, which aren't counted, often outweigh it.", "Where the asymmetry is near 1, Vzz's sign and axis say little.", "The remaining notes are on the crystal's structure and ground state.", "The ground state's moments on protactinium are the spins alone, without the orbital moments that spin–orbit coupling brings. The real moments on protactinium, and their order, may be quite different, or they may vanish."]}, "run_times": {"this_property": ["r²SCAN single point with electric field gradients (36 atoms, 162 k-points, spin-polarised): 11 min on 16 vCPUs (Intel Xeon).", "r²SCAN single point (36 atoms, 162 k-points, spin-polarised): 14 min on 16 vCPUs (Intel Xeon).", "Together these used 6.6 vCPU-hours."]}}